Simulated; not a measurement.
{"formula": "Sr3MgPtO6", "space_group": "R-3c", "property": "point defect", "of": {"defect": "Mg vacancy"}, "method": {"name": "r²SCAN supercell at one k-point, searched from several starting structures in PBEsol, corrected for its size, and set against HSE06's band edges", "program": "VASP 6.6.1, with our DFT code for the band edges and the permittivity, and pydefect 0.10.1 for the correction"}, "notes": ["Charges from +2 to −2 were calculated, in a supercell of 66 atoms whose images lie 9.6 Å apart. There, at one mean-value k-point, away from Γ, VASP relaxed 29 defect structures with PBEsol, and then, with r²SCAN, the best at each charge that the defect held. A relaxation stops, often at its first step in the second functional, once it is predicted to gain under 4 meV more in the first or 8 meV in the second, and that gain is counted. One that runs out of steps may have up to 50 meV left. The size correction (after Kumagai and Oba) uses a static permittivity of 11.6 to 11.9 by axis.", "At a charge of 0 or above, the vacancy's holes can bond the anions around it in many ways. So further starting structures brought those anions together, or moved one towards the empty site. The most promising new structures, if any, were also relaxed in r²SCAN, and count where it finds them clearly lower. A still lower one isn't ruled out.", "The remaining notes are on the crystal's structure and ground state.", "In our tests on compounds of Rh, Ir, Pd, Pt or Au with oxygen or a halogen, the gap in r²SCAN was typically 30 to 50% narrower than HSE06's, which may itself be too wide."], "caution": "Some of these results are doubtful; see the notes after them.", "structure": {"cell": {"a": 9.637, "c": 11.114}, "sites": [["Sr", "18e", 0.3655, 0, 0.25], ["Mg", "6a", 0, 0, 0.25], ["Pt", "6b", 0, 0, 0], ["O", "36f", 0.0211, 0.1724, 0.3841]], "relaxed_in": "r²SCAN", "starting_structure": "a measured one from the Crystallography Open Database"}, "values": {"host_band_gap_eV": 4.49, "stable_charges": [0, -1, -2], "transition_levels": [{"charges": "0/-1", "above_valence_band_eV": 1.04, "below_conduction_band_eV": 3.45}, {"charges": "-1/-2", "above_valence_band_eV": 1.57, "below_conduction_band_eV": 2.92}], "formation_energy_with_fermi_level_at_valence_band_top_eV": {"+1": 2.04, "0": 1.79, "-1": 2.84, "-2": 4.41}, "formation_energy_with_fermi_level_in_mid_gap_eV": -0.08, "growth_for_these_energies": {"favours_the_defect": "most", "chemical_potentials_from_elements_at_0_K_eV": {"Mg": -5.18}, "in_equilibrium_with": ["O₂ gas at 1000 K and 1 bar", "solid Sr₄PtO₆ from the Materials Project", "solid SrPt₂O₄ (structure by analogy)"]}, "opposite_growth": {"chemical_potentials_from_elements_at_0_K_eV": {"Mg": -4.12}, "in_equilibrium_with": ["elemental Pt", "solid MgO from the Materials Project", "solid SrO from the Materials Project"], "adds_to_formation_energy_eV": 1.06}, "unpaired_electrons": {"0": 2, "-1": 1, "-2": 0}}, "ground_state": {"method": "r²SCAN", "program": "our DFT code", "energy_above_hull_meV_per_atom": 0, "magnetic_order": "none"}, "notes_on_the_results": {"notes": ["Aligned by the mean electrostatic potential, HSE06's valence-band top lies 0.89 eV below r²SCAN's, and its conduction-band bottom 0.49 eV above r²SCAN's, whose gap is 3.11 eV with the supercell's settings. These values leave out spin–orbit coupling, which narrows the ground state's gap by 0.07 eV. Unless it is said below, a deep level stays put while those edges move, so its depth changes by that edge's shift.", "No positive state was found to be stable in the gap (though the crossing (+1/0) lies only 0.25 eV inside the valence band).", "At a charge of −2, its 6 nearest O (at first 2.16 Å away) move about 0.25 Å outwards. At a charge of −1, with one unpaired electron and 40% of the atoms' spin on two Pt, its 6 nearest O (at first 2.16 Å away) move about 0.2 Å outwards. At a charge of 0, with two unpaired electrons and 43% of the atoms' spin on two Pt and one O, its 6 nearest O (at first 2.16 Å away) move about 0.2 Å outwards.", "The following capture's numbers are only for information, and aren't settled, since its level may in truth be shallow. At a charge of −1 the defect can capture an electron from the conduction-band bottom, which frees 2.92 eV. The atoms then move, by 0.9 amu^½ Å in mass-weighted distance, and give 0.37 eV to phonons, so the emission peaks at 2.55 eV. Of that relaxation, 0.26 eV is the correction for the cell's size, mostly for the ions' polarisation beyond it. The motion and its forces are only those within the cell. By the forces that set off that motion, the phonons' mean energy is 62 meV, and so the Huang–Rhys factor is 6.0. That makes the band 0.36 eV wide at half its height in the cold, and 0.39 eV at 300 K. The two states' parabolas cross 4.4 eV up, which is the classical barrier to capture without light. Any error in HSE06's gap passes into these energies.", "With the Fermi level at the valence-band top, the formation energy is 3.45 eV at a charge of +2. By these runs that charge is never stable, and in a larger cell the defect may not keep it.", "O₂ is taken as no richer than at 1000 K and 1 bar, and all else is at 0 K. With the Fermi level less than 2.29 eV below the conduction-band bottom its energy is below zero, so it would form until it had pushed the Fermi level back.", "At a charge of +1, where it isn't stable, the last carriers may be the band's own, which only so small a cell holds near the defect. The depth of the level (−1/−2) is nearly all the valence-band top's move to HSE06's and the size correction, so it may in truth be shallow. Each charge's spin was chosen at a k-point that splits degenerate levels, and in PBEsol unless another came close there, so a higher one may be the true one. In such a compound of Pt, HSE06's gap may be too wide as well as too narrow, and the levels' depths err with it. The edges' error also passes into the formation energies of charged states, and of those with a shallow or localised carrier."], "on_the_method": {"known_error": "This sort of defect wasn't checked systematically, but donors' levels deeper than 0.1 eV were 0.4 eV from measured ones on average, and anion vacancies' 0.6 eV; formation energies were 0.5 eV off for Schottky and Frenkel pairs, nearly all in halides, and a like calculation of neutral oxygen vacancies was 0.8 eV off."}}, "run_times": {"this_property": ["Our DFT code, r²SCAN single point (22 atoms, 32 k-points): 12 s on 4 vCPUs (AMD EPYC).", "Our DFT code, HSE06 single point with band energies (22 atoms, 3×3×3 k-mesh, bands at 3 k-points): 65 s on 16 vCPUs (AMD EPYC).", "Our DFT code, r²SCAN single point with band energies (22 atoms, 80 k-points, bands at 4 k-points): 21 s on 4 vCPUs (AMD EPYC).", "Our DFT code, r²SCAN DFPT Γ-point phonons, permittivity and Born charges with their ground state (22 atoms, 32 k-points, further k-points of its own for the field's response): 38 s on 16 vCPUs (AMD EPYC).", "pydefect, finite-size charge corrections, 36 runs: 2 to 5 s each on 4 vCPUs, summing to 87 s.", "Its runs, timed or not, include those on the perfect crystal, and any on an element, but not those behind its hull of competing phases."]}}